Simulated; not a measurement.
{"formula": "Ba3As14", "space_group": "P2_1/c", "property": "effective masses", "method": {"name": "r²SCAN+rVV10 without spin–orbit coupling or phonons, as the bare bands' conductivity masses, averaged over each edge's carriers at 300 K", "program": "The DFT code and BoltzTraP2 26.3.1", "known_error": "In our tests against HSE06 with spin–orbit coupling, r²SCAN's mean masses were 8% off for the electrons of 12 semiconductors and 13% off for the holes of nine, which were mostly too light."}, "notes": ["A carrier's mass is the harmonic mean over directions.", "The distance to the next band is the least at one k-point, among the states within 0.1 eV of the edge.", "Coordinates of k are in the reciprocal axes of the conventional cell.", "The remaining notes are on the crystal's structure and ground state.", "The gap in r²SCAN+rVV10 is typically 20 to 30% too narrow, by our tests."], "values": {"electron_mass_mₑ": 0.98, "electron_masses_by_direction_mₑ": {"at 8° from c": 0.71, "at 8° from the normal to the bc plane": 0.81, "along b": 2.4}, "electron_density_of_states_mass_mₑ": 2.7, "effective_density_of_conduction_states_at_300_K_per_cm3": 1.1e+20, "conduction_bottom_at": "near k = (0.46, 0.11, −0.14)", "distance_to_the_next_conduction_band_eV": 0.0, "hole_mass_mₑ": 1.3, "hole_masses_by_direction_mₑ": {"at 15° from the normal to the bc plane": 0.68, "at 15° from c": 1.7, "along b": 6.0}, "hole_density_of_states_mass_mₑ": 3.0, "effective_density_of_valence_states_at_300_K_per_cm3": 1.3e+20, "valence_top_at": "near k = (0.43, 0.15, −0.45)", "distance_to_the_next_valence_band_eV": 0.0}, "structure": {"cell": {"a": 6.866, "b": 13.671, "c": 12.18, "beta": 124.09}, "sites": [["Ba", "2a", 0, 0, 0], ["Ba", "4e", 0.1816, 0.1565, 0.3742], ["As", "4e", 0.0409, 0.1437, 0.639], ["As", "4e", 0.2587, 0.2213, 0.1322], ["As", "4e", 0.2932, 0.5031, 0.1855], ["As", "4e", 0.3155, 0.079, 0.8724], ["As", "4e", 0.3438, 0.7183, 0.7202], ["As", "4e", 0.3539, 0.686, 0.5265], ["As", "4e", 0.3899, 0.5595, 0.8238]], "relaxed_in": "r²SCAN+rVV10", "starting_structure": "a measured one from the Crystallography Open Database"}, "ground_state": {"method": "r²SCAN+rVV10", "program": "dft", "energy_above_hull_meV_per_atom": 0, "magnetic_order": "none"}, "run_times": {"this_property": ["r²SCAN+rVV10 single point with band energies, 7 runs (34 atoms, 12 k-points): from 14 s (bands at 2 k-points) to 3.1 min (bands at 320 k-points) on 16 vCPUs (AMD EPYC), summing to 13 min.", "BoltzTraP2, band interpolation and Boltzmann transport (34 atoms, 12 bands, 668 irreducible k-points): 10 s on 4 vCPUs (AMD EPYC).", "Together these used 3.5 vCPU-hours."]}}